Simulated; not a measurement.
{"formula": "GdScH2Cl4", "space_group": "P-6m2", "property": "Bader charges", "method": {"name": "r²SCAN+rVV10, with Bader's analysis of the density", "program": "our DFT code", "known_error": "In our tests on over 100 crystals, our DFT code's and VASP's mean charges of an element differed by 0.01 e in the median, and by about 0.3 e at most, in perchlorates, where our DFT code's match a calculation with all the electrons."}, "notes": ["A Bader charge is not an oxidation state: in a salt it's usually smaller, and in an alloy it also counts how the atoms share the space.", "Our own script averages the atoms' charges, and gives any maximum of the density on a bond between two like atoms of a non-metal or metalloid to those atoms.", "The remaining notes are on the crystal's structure and ground state.", "The gap of a halide in r²SCAN+rVV10 is typically 25 to 35% too narrow, by our tests.", "r²SCAN+rVV10 can choose the wrong magnetic order, or give one to a crystal that really has none."], "structure": {"cell": {"a": 3.631, "c": 12.915}, "sites": [["Gd", "1a", 0, 0, 0], ["Sc", "1b", 0, 0, 0.5], ["H", "1c", "1/3", "2/3", 0], ["H", "1f", "2/3", "1/3", 0.5], ["Cl", "2h", "1/3", "2/3", 0.372], ["Cl", "2i", "2/3", "1/3", 0.1402]], "relaxed_in": "r²SCAN+rVV10", "starting_structure": "a calculated one from the Open Quantum Materials Database"}, "values": {"mean_charges_e": {"Gd": 1.93, "Sc": 1.94, "H": -0.57, "Cl": -0.68}, "mean_basin_volumes_Å3": {"Gd": 14.6, "Sc": 9.9, "H": 6.5, "Cl": 27.5}}, "ground_state": {"method": "r²SCAN+rVV10", "program": "our DFT code", "energy_above_hull_meV_per_atom": 33, "magnetic_order": "antiferromagnetic"}, "run_times": {"this_property": ["Our DFT code, r²SCAN+rVV10 single point with Bader charges (16 atoms, 150 k-points, spin-polarised): 42 s on 16 vCPUs (Intel Xeon)."]}}